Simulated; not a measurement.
{"formula": "Tl", "space_group": "P6_3/mmc", "property": "the elastic constants, and the bulk, shear and Young's moduli", "method": {"name": "small strains, starting from the crystal as relaxed in vdW-DF-cx", "program": "VASP 6.6.1", "run_in": "vdW-DF-cx", "as_run": ["VASP strained the relaxed crystal, in vdW-DF-cx."], "in_general": "The cell is strained slightly along each independent direction, its atoms are relaxed, and the elastic constants are read from the stresses, in the ground state's own method and magnetic order. The moduli are Hill's means for a dense polycrystal at 0 K. They say how a perfect crystal gives at first, and nothing of when it yields or breaks. Our DFT code, VASP or ABINIT gives the forces and stresses, and our own scripts fit the constants to them. Outside our DFT code they also relax the atoms, and they correct VASP's stress for its cutoff."}, "notes": ["VASP strained the relaxed crystal, in vdW-DF-cx."], "values": {"bulk_modulus_in_GPa": 36, "shear_modulus_in_GPa": 7, "Young's_modulus_in_GPa": 20}, "structure": {"cell": {"a": 3.473, "c": 5.513}, "sites": [["Tl", "2c", "1/3", "2/3", 0.25]], "relaxed_in": "vdW-DF-cx", "starting_structure": "a measured one from the Crystallography Open Database"}, "notes_on_the_results": {"notes": ["Elastic constants in GPa (atoms relaxed under strains of about 2%, x along a and y in the plane of a and b): C₁₁ = 42.5, C₁₂ = 34.5, C₁₃ = 28.1, C₃₃ = 60.6, C₄₄ = 8.8.", "A polycrystal, by Hill's mean: bulk modulus 36.1 GPa, shear modulus 7.1 GPa, Young's modulus 20.0 GPa, Poisson's ratio 0.41."]}, "run_times": {"this_calculation": ["The learned potential PET-OMat, finite-difference Hessian to precondition DFT's relaxation, 4 runs (2 atoms): 1 to 13 s each on 4 vCPUs (AMD EPYC), summing to 27 s.", "VASP, vdW-DF-cx relaxation in a fixed cell for the elastic constants, 4 runs (2 atoms, 8,640 k-points): from 69 s (1 step) to 9.8 min (3 steps) on 16 vCPUs, summing to 22 min.", "Together these used 5.8 vCPU-hours."]}}